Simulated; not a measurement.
{"formula": "HoN", "space_group": "Fm-3m", "property": "phonon spectrum", "method": {"name": "harmonic phonons by finite displacements in r²SCAN", "program": "Our DFT code for the forces and phonopy 4.13 for the interpolation, with our own scripts for the force constants and sums", "known_error": "In our tests of r²SCAN on insulators without moments, the highest optical frequency at Γ, without any longitudinal shift, was typically 1.3% from the measured one (91 crystals) and the entropy at 298 K 1.2% (62), with nine in ten within about 6 and 4%, but one soft polar mode was 30% too low."}, "notes": ["In our runs in r²SCAN the transverse optical mode of such rare-earth nitrides was soft, and imaginary in LaN, NdN and SmN, whose measured structures are cubic. Other calculations also find cubic LaN unstable at 0 K, but stable at 500 K (Chen et al., arXiv:2104.12879). So the real mode may be much stiffer at room temperature, and any value that rests on it is doubtful.", "The force constants are from frozen waves at 16 distinct wavevectors, on a superlattice that is at least 20 Å across.", "The LO–TO splitting is from Born charges and ε∞ found by perturbation theory in our DFT code with r²SCAN.", "The optical frequencies at Γ are without the shift of the longitudinal modes.", "The sums over the modes are given whether or not the crystal survives to each temperature, and leave out anharmonicity and thermal expansion.", "The sums also lack the part of the 4f electrons that are held in the core.", "An instability between the calculated wavevectors could be missed, as could a weak one to a uniform strain.", "The Debye temperature is that of a Debye spectrum with the same mean frequency, and can lie far from the usual one, which rests on the sound waves.", "The dispersion's lines are in the reciprocal axes of the conventional cell, and run from Γ up to the wave that doubles the primitive cell. A point with * is interpolated, which is least sure for the lowest branches, and can make a real mode imaginary. At ζ = 0 the longitudinal modes have their shift for that direction.", "Our tests of these vibrations against measurement had no crystal with a partly filled 4f shell in the core.", "The remaining notes are on the crystal's structure and ground state.", "Ho is calculated as trivalent, with its 4f electrons held in the core, so their moment and levels are left out. Its PAW file is pslibrary's, regenerated with an added f projector that was set by agreement with VASP."], "caution": "The crystal's structure or ground state is in some doubt; see the notes after the results.", "structure": {"cell": {"a": 4.852}, "sites": [["Ho", "4a", 0, 0, 0], ["N", "4b", 0.5, 0.5, 0.5]], "relaxed_in": "r²SCAN", "starting_structure": "a measured one from the Crystallography Open Database"}, "values": {"has_imaginary_modes": false, "highest_frequency_cm-1": 583, "optical_frequencies_at_gamma_cm-1": [171, 171, 171], "highest_longitudinal_frequency_at_gamma_cm-1": 534, "frequencies_at_zone_boundary_cm-1": {"L": [102, 102, 232, 401, 401, 583], "X": [122, 122, 175, 297, 297, 456]}, "dispersion_cm-1": {"(ζ, 0, 0)": {"ζ = 0": [0, 0, 0, 171, 171, 534], "ζ = 1/4*": [55, 55, 93, 228, 228, 554], "ζ = 1/2*": [93, 93, 150, 278, 278, 542], "ζ = 3/4*": [116, 116, 170, 296, 296, 495], "ζ = 1": [122, 122, 175, 297, 297, 456]}, "(ζ, ζ, 0)": {"ζ = 0": [0, 0, 0, 171, 171, 534], "ζ = 1/4*": [65, 76, 129, 275, 312, 563], "ζ = 1/2*": [101, 130, 192, 372, 399, 554], "ζ = 3/4*": [119, 165, 170, 361, 434, 464], "ζ = 1": [122, 122, 175, 297, 297, 456]}, "(ζ, ζ, ζ)": {"ζ = 0": [0, 0, 0, 171, 171, 534], "ζ = 1/8*": [47, 47, 87, 238, 238, 551], "ζ = 1/4*": [78, 78, 160, 329, 329, 576], "ζ = 3/8*": [96, 96, 213, 381, 381, 580], "ζ = 1/2": [102, 102, 232, 401, 401, 583]}}, "density_of_states": {"bin_width_cm-1": 40, "percent_of_modes": [0, 3, 18, 14, 12, 4, 1, 4, 7, 14, 7, 2, 4, 6, 4]}, "mean_frequency_cm-1": 278, "mean_frequency_by_element_cm-1": {"Ho": 139, "N": 417}, "debye_temperature_of_the_mean_frequency_K": 533, "widest_gap_cm-1": 0, "zero_point_energy_meV_per_atom": 51.6, "vibrational_free_energy_meV_per_atom": {"50 K": 51, "100 K": 49, "200 K": 37, "298 K": 16, "600 K": -88, "1000 K": -283}, "vibrational_entropy_J_per_K_mol_atoms": {"50 K": 1.8, "100 K": 6.9, "200 K": 16.7, "298 K": 24.5, "600 K": 40.3, "1000 K": 52.7}, "isochoric_heat_capacity_J_per_K_mol_atoms": {"50 K": 4.5, "100 K": 10.5, "200 K": 17.7, "298 K": 20.9, "600 K": 23.8, "1000 K": 24.5}, "isochoric_specific_heat_at_298_K_J_per_g_K": 0.234, "mean_on_site_force_constant_N_per_m": {"Ho": 212, "N": 150}, "rms_displacement_along_one_axis_at_298_K_Å": {"Ho": 0.058, "N": 0.068}, "rms_displacement_along_one_axis_at_0_K_Å": {"Ho": 0.029, "N": 0.055}}, "ground_state": {"method": "r²SCAN", "program": "our DFT code", "energy_above_hull_meV_per_atom": 0, "magnetic_order_without_4f_moments": "none"}, "notes_on_the_results": {"notes": ["The zone's boundary is listed only where a wave doubles the cell. The softest mode there has 100% of its kinetic energy on Ho, and moves the atoms mostly across the wavevector. Ho moves furthest.", "The spectrum has no gap wider than 6 cm⁻¹.", "The remaining notes are on the crystal's structure and ground state.", "In r²SCAN, a gap as narrow as this crystal's is often half the real one, or less."]}, "run_times": {"this_property": ["Our DFT code, r²SCAN single point, 12 runs: from 5 s (2 atoms, 12×12×12 k-mesh) to 31 s (6 atoms, 576 k-points) on 4 vCPUs (AMD EPYC), summing to 4.2 min.", "Our DFT code, r²SCAN single point, 16 runs (12 atoms, 288 k-points): 13 to 18 s each on 16 vCPUs (AMD EPYC), summing to 4.1 min.", "Our DFT code, r²SCAN DFPT permittivity and Born charges with their ground state (2 atoms, 9×9×9 k-mesh, 14×14×14 k-mesh for the field's response in a reduced basis, 18×18×18 k-mesh for the sum of the electric susceptibility): 28 s on 4 vCPUs (AMD EPYC).", "phonopy, phonon spectrum and thermal properties from given force constants (2 atoms): 3 s on 4 vCPUs (AMD EPYC).", "phonopy, phonon density of states from given force constants (2 atoms): 6 s on 4 vCPUs (AMD EPYC).", "phonopy, phonon dispersion from given force constants (2 atoms): 2 s on 4 vCPUs (AMD EPYC).", "Together these used 85 vCPU-minutes."]}}